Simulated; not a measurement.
{"formula": "ScCd", "space_group": "Pm-3m", "property": "shifts of the vibrations at Γ with pressure", "method": {"name": "harmonic modes at Γ, from force constants by perturbation theory in r²SCAN, in cells with 2% less and more volume, with the shape and atoms relaxed", "program": "The DFT code, with our own scripts for the modes and their slopes", "known_error": "In our only test on a metal, Sb, the slope was nearly twice the measured one, while in 14 insulators without moments, half of 62 measured slopes, all under 10 cm⁻¹ per GPa, were met within 0.4."}, "notes": ["A Grüneisen parameter is −d ln ν/d ln V, and a slope is that times the frequency over the bulk modulus, both at zero pressure and 0 K.", "In our tests on 20 non-magnetic metals in r²SCAN, 1.5 times the k-points along each axis changed the highest line's Grüneisen parameter by 3% or less in 18, and by 10 and 14% in the other two.", "In our tests, two codes' Grüneisen parameters differed by up to 0.15 for lines above 170 cm⁻¹, and mostly by up to 0.4 for those from 90 to 150, and none under 90 was compared.", "The k-points can move a metal's low modes far: in our tests a denser mesh raised one by half in one metal, and made a large imaginary one real in another."], "caution": "Some of these results are doubtful; see the notes after them.", "values": {"highest_mode_slope_cm-1_per_GPa": 4.3, "highest_mode_gruneisen_parameter": 1.8, "least_gruneisen_parameter_of_modes_from_50_cm-1": 1.8, "modes": [{"frequency_cm-1": 175, "symmetry": "T1u", "allowed_in": "infrared", "gruneisen_parameter": 1.8, "slope_cm-1_per_GPa": 4.3, "kinetic_energy_and_motion": "Sc 71%, Cd 29%"}], "bulk_modulus_GPa": 73}, "structure": {"cell": {"a": 3.522}, "sites": [["Sc", "1a", 0, 0, 0], ["Cd", "1b", 0.5, 0.5, 0.5]], "relaxed_in": "r²SCAN", "starting_structure": "a calculated one from the Materials Project"}, "ground_state": {"method": "r²SCAN", "program": "dft", "energy_above_hull_meV_per_atom": 0, "magnetic_order": "none"}, "notes_on_the_results": {"notes": ["If it's really a metal, free electrons largely hide the infrared lines.", "A separate calculation of its harmonic spectrum, by frozen waves, found no imaginary mode at its own wavevectors."]}, "run_times": {"this_property": ["r²SCAN relaxation in a fixed cell, 3 runs (2 atoms, 5,324 k-points, 1 step): 7 to 11 s each on 4 vCPUs (Intel Xeon), summing to 25 s.", "r²SCAN DFPT Γ-point phonons with their ground state, 3 runs (2 atoms, 4,394 k-points): 19 to 31 s each on 16 vCPUs (Intel Xeon), summing to 79 s.", "Together these used 23 vCPU-minutes."]}}